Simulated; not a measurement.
{"formula": "Y2ScCu", "space_group": "P4mm", "property": "optical response and colour of a metal", "method": {"name": "r²SCAN", "program": "dft", "known_error": "In our tests on 21 metals, its reflectance near 633 nm missed the measured one by 4 percentage points in the median, but by 19 to 28 in copper, TiN and AuAl₂, and in an earlier test by 38 in VN."}, "notes": ["The spectrum is that of independent particles, without local fields or spin–orbit coupling. The free electrons' damping isn't calculated, but taken as 0.1 eV. The transitions between bands are smeared by 0.1 eV, and their lifetimes, which would smooth peaks and dips, are left out.", "A reflectance is a flat surface's at normal incidence, and the colour is that of its mirror reflection in daylight. They and ε are means over polarisations. The film is free-standing and has that mean ε, and the sunlight is AM1.5G. The sphere is far smaller than the wavelength, and a value for a range is a mean over photon energy.", "r²SCAN puts the filled d bands of Cu too high, so any transitions from them begin too low, in a true metal by some tenths of an eV. These are the figures of the magnetic order that is given, and can change much with that order. The plasma energy and colour can be far off if the moments are false.", "The lowest plasmon is taken as the first energy at which ε₁ rises through zero with an ε₂ under 2, or under 5 if that zero is sharp. The strongest peak of energy loss can lie far higher. Over 8 eV ε₁ often grazes zero, so the plasmon can be many eV wide, and another zero could have counted. Its energy hasn't been tested against measurement.", "The remaining notes are on the crystal's structure and ground state.", "r²SCAN can give a metal moments that are too large, or that the real one lacks, and can choose the wrong order."], "caution": "The crystal's structure or ground state is in some doubt; see the notes after the results.", "values": {"unscreened_plasma_energy_of_free_electrons_eV": 2.92, "least_unscreened_plasma_energy_over_polarisations_eV": 1.84, "polarisation_of_plasmon_and_onset": "across c", "lowest_plasmon_eV": 12.18, "interband_onset_eV": null, "reflectance_percent": {"450 nm": 48, "550 nm": 52, "633 nm": 53, "650 nm": 54}, "permittivity_at_633_nm": {"ε1": -3.4, "ε2": 13}, "interband_ε2": {"0.5 eV": 59, "0.75 eV": 44, "1 eV": 34, "1.25 eV": 27, "1.5 eV": 19, "2 eV": 13, "3 eV": 7.1, "5 eV": 6.6}, "plasmonic_quality_−ε1/ε2_at_633_nm": 0.26, "colour_CIELAB": {"L*": 77, "a*": -3, "b*": 4, "C*": 5}, "sunlight_absorbed_by_an_opaque_piece_percent": 43, "daylight_through_a_10_nm_film_percent": 33, "width_of_hyperbolic_range_eV": 0.0, "absorption_of_a_small_sphere_in_water_um2_per_um3": {"400 to 700 nm": 26, "700 to 1350 nm": 6.8}, "mean_interband_ε2_from_800_to_2500_nm": 35}, "structure": {"cell": {"a": 3.433, "c": 8.528}, "sites": [["Y", "1a", 0, 0, 0], ["Y", "1b", 0.5, 0.5, 0.3399], ["Sc", "1a", 0, 0, 0.6241], ["Cu", "1b", 0.5, 0.5, 0.7859]], "relaxed_in": "r²SCAN", "starting_structure": "a calculated one from the Alexandria database"}, "ground_state": {"method": "r²SCAN", "program": "dft", "energy_above_hull_meV_per_atom": 83, "magnetic_order": "ferromagnetic", "kind_of_order_is_decided_in_this_method": false}, "notes_on_the_results": {"notes": ["The free electrons' plasma energy is 2.92 eV (3.3 across c and 1.8 along c). The plasmon is given for light polarised across c, where the crystal conducts best. That polarisation's ε₁ first rises through zero at 3.28 eV, but with an ε₂ of 7.0 that is too damped to count as a plasmon. The lowest zero that is sharp, or has little loss, is the plasmon at 12.18 eV.", "For light polarised across c, the ε₂ of the transitions between bands is already over 1 at 0.3 eV, the lowest energy that is looked at, so no onset is given. A clear window, in which it stays under 1 just above the plasmon, is looked for only where the plasmon lies under 5 eV.", "At 633 nm, by axis, ε is −1.6 + 14i across c and −7.2 + 13i along c. Depending on the polarisation, it reflects 50% across c and 60% along c, a contrast of 11 points by the unrounded values.", "The absorption of a small sphere of it in water has no strong, clear peak between 0.5 and 5 eV, but rises to 72 μm² per μm³ by 5 eV. The sphere's plasmon needs ε₁ near −3.5 and a small ε₂.", "From 0.3 eV, the lowest energy that is looked at, to 1.05 eV, ε₁ is negative for one polarisation and positive for another, and that is the widest of several such stretches. But to count as hyperbolic it has to be larger in size than ε₂ in both, and no such range is 0.05 eV wide. Within that stretch it comes nearest at 0.38 eV, where ε is −45 + 88i across c and 30 + 67i along c.", "The remaining notes are on the crystal's structure and ground state.", "The magnetic order is undecided, since the lowest states are too close to rank with confidence."]}, "run_times": {"this_property": ["r²SCAN single point with independent-particle optics (4 atoms, 2,304 k-points, 72 bands, k·p interpolation between the k-points, spin-polarised): 3.1 min on 4 vCPUs (Intel Xeon)."]}}